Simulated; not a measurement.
{"material": "ZrO2 with La on 12.5% of the cation sites, Ge on 6.25% of the cation sites and compensating vacancies on 3.12% of the O sites, stress-free", "series": ["Fluorite oxides with 4 La on cation sites, 2 Ge on cation sites and 2 anion vacancies, in a cell of 32 formula units, stress-free: the host changes", "ZrO2 with 4 X on cation sites, 2 Ge on cation sites and 2 anion vacancies, in a cell of 32 formula units, stress-free: the element X changes", "ZrO2 with 4 La on cation sites, 2 X on cation sites and 2 anion vacancies, in a cell of 32 formula units, stress-free: the element X changes", "ZrO2 with 2n La on cation sites, n Ge on cation sites and n anion vacancies, in a cell of 32 formula units, stress-free: the number n changes"], "method": "Plane-wave PAW DFT in our DFT code, with static nuclei, in a neutral periodic cell of 32 formula units, Zr26La4Ge2O62. Structures were searched with the learned potential PET-MAD, which also proposed the steps, and relaxed on r²SCAN+rVV10's forces at the k-point (¼, ¼, ¼). Values in r²SCAN, PBEsol and LDA are each relaxed again in that functional, on its own lattice, and HSE06's are single points on the r²SCAN+rVV10 structures. Energies, gaps and charges are taken on four k-points that include Γ, after a search for lower electronic states, which also tries spin in the main method, and in the others if the gap is narrow. A gap is between the last filled and the first empty level there, a defect's included. The smooth cutoff is centred at 570 eV, or 510 eV in HSE06. The cell's edges are free and its angles held. The polar phase's long axis is a, its polar and spacer layers alternate along b, and its polar axis is c. Space groups are those of the pure oxides. The starting state was tested for a plateau by relaxing its atoms further, towards 0.001 eV/Å, and then its cell if they moved, and any fall of over 0.5 meV per formula unit was kept. The reversed states and any minimum on a route weren't tested so. The cations are in one fixed quasi-random arrangement. Coordinations are Hoppe's effective ones, with their weighted bond lengths. The dopants' and vacancies' sites aren't searched again in the reversed state, so it can differ in energy. Uniform reversal is a climbing elastic band on which the rows of anions along c are held in step, as is the ions' net shift along a and b. The atoms are otherwise free. A barrier is its top over the starting state. That top wasn't tested for a second unstable direction, so a lower way may lie beside it. The polarisation is half the charge that a reversal moves along c, by Berry phases. Those phases, and the images' and the reversed state's energies, are at (¼, ¼, ¼). The steepest slope is the field along c at which the band's own path would run downhill throughout. Nothing is relaxed in a field, so it only estimates the intrinsic coercive field. Real films switch by nuclei and moving walls, at lower fields. The free path holds no atoms, and its barrier depends on the cell's size. It was searched with PET-MAD, on which its way between the saddles rests. The other methods have only the saddle that is highest in the main one.", "known_errors": ["The checks against measurements give mean differences, for r²SCAN+rVV10 unless another method is named. Our marks were set beforehand. A value's is in brackets, and changes between compositions or stresses have to be within 50% of their size, with 80% going the right way.", "The polarisation by the tetragonal route, against spontaneous ones inferred from Y-doped HfO2 films: 12% off on 3 values (mark 20%). This met our marks.", "That polarisation, against √3 times the remanent one of (111) HfO2 films with Ce, Y or Zr: 2.1 times as large on 5 values (mark 20%); the changes are 46% off; 2 of 2 go the right way. This missed our marks. A remanent value counts only the part of a film that is polar and switches.", "The steepest slope of a uniform reversal's energy against its polarisation, on the route where it's least, against the coercive fields along c of (111) HfO2 films with Ce, Y or Zr: 7.7 times as large on 5 values (mark 50%). This missed our marks. Films switch by nuclei and moving walls.", "Barriers have no measured values. Other dopants weren't checked, nor the effects of vacancies or strain.", "VASP's r²SCAN+rVV10 differs by 4% on 22 barriers (of 74 meV per formula unit on average).", "In undoped crystals, on 24 barriers (of 106 meV per formula unit on average), the differences from the RPA are 5% for r²SCAN+rVV10, 7% for r²SCAN, 5% for PBEsol, 9% for LDA and 12% for HSE06.", "The free path is searched twice, the second time harder, and the lower sound one is kept. ", "Our DFT code warns that the Berry phases' mesh is coarse, but 2×2×4 k-points changed 15 polarisations by 0.3% at most.", "Another quasi-random arrangement of the dopants changed 48 uniform barriers by 11% on average, and 37 meV per formula unit at most."], "doubts": ["Some of these results are doubtful; see the notes after them."], "starting_state": {"r²SCAN+rVV10": {"a_b_c_A": [5.322, 5.144, 5.16], "volume_per_cation_site_A3": 35.31, "by_element": {"La": {"coordination": 6.8, "bond_A": 2.413, "bader_charge_e": 2.16}, "Zr": {"coordination": 6.3, "bond_A": 2.134, "bader_charge_e": 2.68}, "Ge": {"coordination": 4.4, "bond_A": 1.825, "bader_charge_e": 2.46}, "O": {"coordination": 2.9, "bond_A": 2.109, "bader_charge_e": -1.34}}, "mean_anion_shifts_from_fluorite_A": {"tetragonal_along_a": 0.338, "polar_along_c": 0.204, "antipolar_along_c": 0.225}}, "gap_eV": {"r²SCAN+rVV10": 3.87, "HSE06": 4.98}}, "uniform_reversal": {"by the tetragonal structure": {"motion": "The threefold oxygens go back through their fluorite sites, and the same layers end polar.", "no_band_to_a_reversed_state": "In r²SCAN+rVV10 the reversed state relaxed to a structure nearer to the tetragonal phase. It ended 0.39 Å rms from the pure tetragonal phase, with 6 atoms over 0.7 Å from its sites, and 28% of the way to the polar phase.", "r²SCAN+rVV10": {"tetragonal_minimum": "a distorted one, in which only 41% of the Hf and Zr that could have eight bonds keep them", "anions'_mean_travel_against_the_cations_A": 0.069, "effective_charge_of_an_anion_over_that_travel_e": -1.85, "images": {"charge_switched_uC_per_cm2": [0.0, -1.8, -1.8, 1.4, 3.9, 9.0, 11.2], "energy_meV_per_formula_unit": [0.0, 3.6, 8.1, 9.9, 7.5, -7.7, -14.7], "largest_force_left_eV_per_A": 0.07}}, "top": {"r²SCAN+rVV10": {"a_b_c_A": [5.289, 5.152, 5.168], "volume_per_cation_site_A3": 35.21, "by_element": {"La": {"coordination": 7.3, "bond_A": 2.435, "bader_charge_e": 2.17}, "Zr": {"coordination": 6.2, "bond_A": 2.133, "bader_charge_e": 2.68}, "Ge": {"coordination": 4.0, "bond_A": 1.786, "bader_charge_e": 2.46}, "O": {"coordination": 2.9, "bond_A": 2.104, "bader_charge_e": -1.34}}, "mean_anion_shifts_from_fluorite_A": {"tetragonal_along_a": 0.292, "polar_along_c": 0.186, "antipolar_along_c": 0.152}}, "gap_eV": {"r²SCAN+rVV10": 4.18, "HSE06": 5.3}}}, "with the layers changing roles": {"motion": "The spacer layers turn polar as the polar ones turn into spacers. Halfway is the Pbcn structure, or the tetragonal one where the antipolar shift vanishes.", "no_band_to_a_reversed_state": "In r²SCAN+rVV10 the reversed state relaxed to a structure nearer to the tetragonal phase. It ended 0.40 Å rms from the pure tetragonal phase, with 5 atoms over 0.7 Å from its sites, and 22% of the way to the polar phase."}, "across the cation planes": {"motion": "The threefold oxygens go on through a plane of cations, by the Pbcm structure. That moves charge the opposite way to the other two routes.", "barrier_meV_per_formula_unit": {"r²SCAN+rVV10": 184.5, "r²SCAN": 196.8, "PBEsol": 180.3, "HSE06": 210.9}, "polarisation_uC_per_cm2": {"r²SCAN+rVV10": 72.6, "r²SCAN": 73.5, "PBEsol": 73.2}, "steepest_slope_as_a_field_there_and_back_MV_per_cm": {"r²SCAN+rVV10": [19.4, 31.1], "r²SCAN": [19.9, 29.0], "PBEsol": [19.5, 29.9]}, "reversed_state's_energy_meV_per_formula_unit": {"r²SCAN+rVV10": 29.9, "r²SCAN": 33.6, "PBEsol": 28.6}, "r²SCAN+rVV10": {"anions'_mean_travel_against_the_cations_A": 0.823, "effective_charge_of_an_anion_over_that_travel_e": -2.01, "images": {"charge_switched_uC_per_cm2": [0.0, 8.5, 17.0, 27.0, 38.7, 52.5, 67.2, 82.1, 98.1, 111.6, 121.6, 128.9, 132.9, 137.3, 141.6, 142.8, 145.2], "energy_meV_per_formula_unit": [0.0, 4.5, 24.4, 65.4, 111.1, 152.0, 176.7, 184.4, 169.4, 142.6, 126.7, 103.6, 86.5, 79.8, 55.7, 46.3, 29.9], "largest_force_left_eV_per_A": 0.06}}, "top": {"r²SCAN+rVV10": {"a_b_c_A": [5.332, 5.124, 5.068], "volume_per_cation_site_A3": 34.61, "by_element": {"La": {"coordination": 6.9, "bond_A": 2.41, "bader_charge_e": 2.14}, "Zr": {"coordination": 6.0, "bond_A": 2.13, "bader_charge_e": 2.66}, "Ge": {"coordination": 4.7, "bond_A": 1.845, "bader_charge_e": 2.47}, "O": {"coordination": 2.9, "bond_A": 2.106, "bader_charge_e": -1.33}}, "mean_anion_shifts_from_fluorite_A": {"tetragonal_along_a": 0.374, "polar_along_c": 0.657, "antipolar_along_c": 0.675}}, "gap_eV": {"r²SCAN+rVV10": 3.65, "HSE06": 4.73}}}}, "lowest_free_path_found": {"search": "PET-MAD relaxed 2 paths, towards 1 reversed state. The one that was kept, by its r²SCAN+rVV10 top, began as the route across the cation planes, taken by single rows of oxygen. It has 14 high summits in PET-MAD, of which r²SCAN+rVV10 refined 1.", "barrier_meV_per_formula_unit": {"r²SCAN+rVV10": 86.3, "r²SCAN": 87.0, "PBEsol": 84.2, "HSE06": 89.1}, "PET-MAD": {"deepest_well_on_the_way_under_both_polar_states_meV_per_formula_unit": 4}, "r²SCAN+rVV10": {"barrier_eV_per_cell": 2.76, "barrier_over_the_lowest_uniform_one": 0.47, "rows_of_oxygen_at_the_top": {"under a fifth of the way": 0, "on their way": 4, "over four fifths of the way": 4}}, "top": {"r²SCAN+rVV10": {"a_b_c_A": [5.282, 5.15, 5.191], "volume_per_cation_site_A3": 35.29, "by_element": {"La": {"coordination": 7.0, "bond_A": 2.433, "bader_charge_e": 2.17}, "Zr": {"coordination": 6.2, "bond_A": 2.132, "bader_charge_e": 2.67}, "Ge": {"coordination": 4.7, "bond_A": 1.841, "bader_charge_e": 2.48}, "O": {"coordination": 2.9, "bond_A": 2.109, "bader_charge_e": -1.34}}, "mean_anion_shifts_from_fluorite_A": {"tetragonal_along_a": 0.279, "polar_along_c": 0.81, "antipolar_along_c": 0.82}}, "gap_eV": {"r²SCAN+rVV10": 3.77, "HSE06": 4.91}}}, "changes": {"from": "ZrO2, stress-free", "the barrier to uniform reversal across the cation planes, in meV per formula unit": {"r²SCAN+rVV10": 55.4, "r²SCAN": 54.4, "PBEsol": 45.5, "HSE06": 47.1, "methods_agree_on_the_sign": "yes among these, but the polar phase isn't kept in LDA"}, "the barrier on the lowest free path found, in meV per formula unit": {"r²SCAN+rVV10": 44.1, "r²SCAN": 46.2, "PBEsol": 42.6, "HSE06": 48.2, "methods_agree_on_the_sign": "yes among these, but the polar phase isn't kept in LDA", "note": "The two paths lead to different reversed states, by different routes, which the methods can rank differently. The two paths differ in kind, as only one has its rows in step at its top."}, "the polarisation that reverses across the cation planes, in μC/cm²": {"r²SCAN+rVV10": 6.1, "r²SCAN": 5.7, "PBEsol": 7.0, "methods_agree_on_the_sign": "yes among these, but the polar phase isn't kept in LDA"}}, "r²SCAN+rVV10_structure_at_the_top_across_the_cation_planes": {"cell_A": [[10.664, 0.0, 0.0], [0.0, 10.247, 0.0], [0.0, 0.0, 10.135]], "fractional_positions": {"La": "0.0035 0.0065 0.9861; 0.5010 0.4989 0.4663; 0.4980 0.7579 0.7145; 0.7242 0.4916 0.2214", "Zr": "0.0128 0.0090 0.4612; 0.0234 0.2789 0.2311; 0.9869 0.2383 0.7224; 0.0182 0.5168 0.9548; 0.0190 0.5198 0.4845; 0.9789 0.7341 0.2140; 0.9781 0.7504 0.7237; 0.2319 0.0067 0.2126; 0.2320 0.0156 0.7378; 0.2694 0.2463 0.9620; 0.2552 0.2379 0.4948; 0.2326 0.5085 0.7213; 0.2711 0.7565 0.9600; 0.2587 0.7433 0.4765; 0.5346 0.0180 0.9754; 0.5069 0.0179 0.4679; 0.4873 0.2369 0.7288; 0.5038 0.5121 0.9598; 0.4825 0.7447 0.2023; 0.7211 0.9886 0.2274; 0.7372 0.0295 0.7232; 0.7712 0.2614 0.9693; 0.7788 0.2328 0.4424; 0.7377 0.5104 0.7082; 0.7650 0.7249 0.9691; 0.7637 0.7379 0.4561", "Ge": "0.2339 0.5714 0.2155; 0.4733 0.2232 0.2602", "O": "0.1440 0.1644 0.1049; 0.1273 0.1515 0.3469; 0.1174 0.1341 0.5978; 0.1260 0.1627 0.8436; 0.1584 0.4161 0.2301; 0.1934 0.4215 0.5092; 0.0473 0.4241 0.7234; 0.1904 0.4203 0.9338; 0.1246 0.6441 0.1029; 0.1243 0.6480 0.3526; 0.1184 0.6562 0.6088; 0.1238 0.6546 0.8537; 0.0541 0.9197 0.2239; 0.1844 0.9207 0.4571; 0.0522 0.9261 0.7423; 0.2072 0.9397 0.9835; 0.4069 0.1400 0.1074; 0.3642 0.0933 0.3382; 0.3704 0.0897 0.6021; 0.3731 0.1014 0.8564; 0.4342 0.2855 0.4445; 0.3073 0.3173 0.7043; 0.4388 0.3337 0.9296; 0.3576 0.5948 0.0839; 0.3562 0.6203 0.3249; 0.3525 0.6088 0.5893; 0.3739 0.5984 0.8363; 0.3000 0.8258 0.1927; 0.4295 0.8390 0.4796; 0.2909 0.8344 0.7520; 0.4512 0.8308 0.9811; 0.6841 0.1298 0.0916; 0.6139 0.1469 0.3344; 0.6239 0.1446 0.5935; 0.6286 0.1661 0.8567; 0.5071 0.3827 0.2125; 0.7100 0.4058 0.4640; 0.5629 0.4125 0.6990; 0.6788 0.4199 0.9881; 0.6082 0.6463 0.0839; 0.6114 0.6645 0.3354; 0.6448 0.6437 0.5826; 0.6368 0.6245 0.8422; 0.5417 0.9283 0.2285; 0.6795 0.9185 0.4639; 0.5660 0.9575 0.7729; 0.7006 0.9068 0.0103; 0.8716 0.0731 0.3318; 0.8749 0.1159 0.5900; 0.8676 0.1141 0.8499; 0.8324 0.2951 0.2360; 0.9607 0.3293 0.4471; 0.8156 0.3347 0.7601; 0.9550 0.3273 0.0171; 0.8805 0.5899 0.0879; 0.8910 0.6000 0.3442; 0.8762 0.6039 0.5907; 0.8769 0.5981 0.8355; 0.8035 0.8098 0.2321; 0.9358 0.8326 0.4887; 0.7986 0.8384 0.7381; 0.9445 0.7974 0.9825"}}, "notes_on_the_results": {"doubts": ["The cell that is listed as the polar phase is strongly distorted, and lies 27% of the way to the tetragonal phase. The other energies count from it.", "Of two searches for the stress-free polar phase, before any neutral vacancy was added, the less distorted cell was kept, which lay 27% of the way to another phase or variant. The other, at 43%, was 5 meV per formula unit lower in r²SCAN+rVV10.", "In LDA, the polar phase distorted past our own limits for counting it as that phase, or changed its variant. It ended 0.31 Å rms from the pure polar phase, with 6 atoms over 0.7 Å from its sites, and 29% of the way to the tetragonal phase.", "On the route across the cation planes, in r²SCAN+rVV10, r²SCAN and PBEsol, an atom ends on another site than its own, as when it fills a vacancy. That hop is part of the route's energies and of the charge that it moves."]}, "run_times": ["tighter r²SCAN+rVV10 relaxations of the phases in our DFT code, 11 runs (94 atoms): 76 to 311 s each on 8 vCPUs (AMD EPYC, Intel Xeon).", "one route's r²SCAN+rVV10 relaxations and elastic bands in our DFT code, with starts and steps from PET-MAD, 3 runs (94 atoms): 521 to 2,640 s each on 8 vCPUs (AMD EPYC, Intel Xeon).", "a search for paths with PET-MAD, and its r²SCAN+rVV10 saddles in our DFT code, 2 runs (94 atoms): 842 to 1,052 s each on 16 vCPUs (AMD EPYC).", "r²SCAN+rVV10 single points in our DFT code, with a search for lower electronic states and Bader charges (94 atoms): 3,481 s on 8 vCPUs (Intel Xeon).", "the phases, bands and saddle relaxed again in r²SCAN, in our DFT code, with steps from PET-MAD (94 atoms): 1,080 s on 8 vCPUs (Intel Xeon).", "tighter r²SCAN relaxations of the phases in our DFT code (94 atoms): 246 s on 8 vCPUs (Intel Xeon).", "r²SCAN single points in our DFT code, with a search for lower electronic states (94 atoms): 472 s on 8 vCPUs (Intel Xeon).", "the phases, bands and saddle relaxed again in PBEsol, in our DFT code, with steps from PET-MAD (94 atoms): 807 s on 8 vCPUs (Intel Xeon).", "tighter PBEsol relaxations of the phases in our DFT code (94 atoms): 152 s on 8 vCPUs (AMD EPYC).", "PBEsol single points in our DFT code, with a search for lower electronic states (94 atoms): 192 s on 8 vCPUs (Intel Xeon).", "the phases, bands and saddle relaxed again in LDA, in our DFT code, with steps from PET-MAD (94 atoms): 752 s on 8 vCPUs (Intel Xeon).", "tighter LDA relaxations of the phases in our DFT code (94 atoms): 71 s on 8 vCPUs (AMD EPYC).", "LDA single points in our DFT code, with a search for lower electronic states (94 atoms): 91 s on 8 vCPUs (Intel Xeon).", "HSE06 single points in our DFT code, with a search for lower electronic states (94 atoms): 4,173 s on 16 vCPUs (Intel Xeon).", "r²SCAN+rVV10 single points in our DFT code, with a search for lower electronic states and Berry phases (94 atoms): 1,043 s on 8 vCPUs (AMD EPYC).", "r²SCAN single points in our DFT code, with a search for lower electronic states and Berry phases (94 atoms): 1,577 s on 8 vCPUs (Intel Xeon).", "PBEsol single points in our DFT code, with a search for lower electronic states and Berry phases (94 atoms): 526 s on 8 vCPUs (Intel Xeon).", "r²SCAN+rVV10 single points in our DFT code, with a search for lower electronic states, 2 runs (94 atoms): 194 to 199 s each on 8 vCPUs (Intel Xeon)."]}